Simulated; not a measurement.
{"material": "amorphous SiO₂/largely crystalline HfO₂ with an oxide layer of Th, at 10.9×10¹⁴ cations/cm²", "family": "thinner and thicker dipole layers between amorphous silica and largely crystalline hafnia", "design": {"dopant": "Th", "codopant": null, "share": 50, "cations": 12}, "added_cations_1e14_per_cm2": {"Th": 10.88}, "method": "Learned potentials made this structure. NEP89 quenched the two films, and PET-MAD relaxed them, and then, with every mass set to 25 u, melted the middle of the stack at 5000 K, held it at 3200 K for 4.5 ps, cooled it to 1400 K in 9 ps and then to 100 K, and relaxed it. r²SCAN at 500 eV (PAW, Γ point, dipole correction) then relaxed it for up to 12 steps, towards 0.12 eV/Å. Atoms tagged 0 stayed where the potentials put them, and those tagged 2 moved as one body. The undoped stacks' and crystalline oxides' values were calculated beforehand in the DFT code, with the same PAW files. A threshold shift is the vacuum step of a blank, which is the same stack with a layer of HfO₂, less this stack's. The blank's layer has as many cations as this one. What HSE06 adds to the blank is taken from a blank with eight. No cell was tested for whether bonds still join the silica to the hafnia.", "check_against_measurements": "At this dose the method failed its check. With La, Al and Y, mean shifts from the blank were 0.37 V off, where predicting no shift gives 0.29, though the three came out in the measured order. From the stack with no layer, which wasn't the check's zero, they were 0.20 V off. The measured values were interpolated or scaled from other doses, and the other elements and quantities are unchecked at this one. No measured shift was compared for Th.", "limits": "There is no silicon channel, gate metal or fixed charge, and the layer was put at the interface by hand. The potentials have no explicit long-range electrostatics. PET-MAD's energies favour large dipoles more than r²SCAN's do, so it probably exaggerates differences between layers. The slab's free faces can set its gap. The melt's height is fixed by an assumed volume for each oxide, which the added thickness mostly repeats.", "note": "This is one small glass. Its step scatters from glass to glass by 0.6 to 1.2 V, depending on the layer, so only the mean of many is a prediction. A state's shares are as the DFT code divides it among the atoms, and another division would give other shares.", "zero_of_the_shifts": "The blank only adds HfO₂ to HfO₂, which should shift nothing, yet its vacuum step lies 0.41 ± 0.05 V from that of the stack with no layer, for an unknown cause. So the zero of these shifts is unsure by about that much, and those from the blank were mostly more negative than the measured ones.", "threshold_shift_of_all_cells_V": {"mean": -0.515, "standard_error": 0.069, "cells": 127, "mean_from_the_stack_with_no_layer": -0.105}, "r2SCAN": {"vacuum_step_hafnia_less_silica_eV": -0.852, "slab_gap_eV": 4.099, "highest_filled_state_shares": {"Si": 0.0, "O": 0.89, "Hf": 0.02, "Th": 0.09}, "lowest_empty_state_shares": {"Si": 0.01, "O": 0.48, "Hf": 0.38, "Th": 0.13}, "threshold_shift_V": -0.871, "largest_force_left_eV_per_angstrom": 0.045, "dopants": {"Th": {"effective_coordination_number": 5.96, "oxygen_bond_angstrom": 2.344, "share_of_its_oxygens_on_Si": 0.37, "share_of_its_oxygens_on_Hf": 0.57}}, "Si_O_Si_bridges": 40, "oxygens_on_one_Si": 16, "O_O_bonds": 0}, "structure_from_the_learned_potentials": {"cell_angstrom": [10.5, 10.5, 31.0], "elements": "Si Si O O Si O O Si O Si Si Si O O O O Si Si O O O O Si O O O O O Si O Si O O O O O Si O Si O Si O O O O O O O O O Si O Si Si Si Si O Si O O O O O Si Si O O O O O O Si O O O O O O Hf O O O O O Hf O O Hf O Hf O O Hf O O O Hf Hf O Hf Hf O O Hf O O O O Hf Hf O Hf Hf Hf O O O O Hf O O O O O O O Hf O Hf Hf O O Hf O O O O Hf Hf Hf O Hf O O O Th O O O O Th O O O O O O O Th O Th O O Th O O O Th O O Th Th O Th Th O O Th O Th", "tags": "100111101110010111010010101001011010100111000111111010001110000100111010112212212112222221111121121222211212222121211112221111112122212121211122111111111111111111111111111111111111", "positions_angstrom": [[6.532, 3.703, 14.654], [10.06, 7.42, 6.229], [2.42, 7.739, 7.368], [3.588, 8.041, 9.658], [1.073, 8.705, 14.318], [0.776, 3.457, 9.452], [6.455, 4.134, 10.496], [6.4, 3.985, 6.776], [5.595, 9.914, 10.592], [3.377, 1.55, 11.737], [8.89, 0.864, 11.866], [7.18, 6.887, 5.923], [9.618, 8.591, 7.281], [4.74, 2.453, 11.592], [2.889, 2.609, 8.292], [0.972, 9.606, 10.061], [10.077, 3.3, 10.492], [7.678, 4.43, 9.538], [6.654, 5.325, 5.833], [10.16, 4.682, 11.409], [2.307, 5.9, 5.572], [6.117, 7.909, 5.192], [5.602, 3.841, 11.83], [0.992, 3.598, 6.766], [4.021, 4.454, 9.894], [8.722, 7.001, 5.363], [10.374, 7.384, 10.866], [6.251, 1.048, 8.34], [8.091, 9.01, 7.646], [4.762, 5.16, 12.272], [3.432, 8.661, 8.218], [2.455, 1.211, 10.423], [2.541, 2.334, 12.897], [0.709, 1.144, 8.213], [8.714, 3.212, 9.724], [4.889, 4.062, 7.345], [9.335, 6.179, 11.26], [2.571, 5.163, 8.046], [4.986, 8.916, 5.817], [9.998, 8.582, 14.75], [1.741, 0.284, 9.261], [6.266, 7.068, 14.358], [0.806, 8.001, 5.325], [0.138, 6.085, 6.99], [6.625, 2.439, 6.194], [6.631, 2.215, 15.289], [7.634, 1.014, 10.822], [8.665, 6.479, 12.661], [9.462, 9.864, 11.642], [8.372, 5.838, 9.991], [4.89, 9.431, 12.025], [2.778, 10.134, 8.21], [0.233, 8.926, 11.337], [1.266, 2.675, 8.101], [3.678, 4.028, 8.412], [6.469, 0.862, 6.715], [4.251, 7.935, 12.198], [5.891, 8.644, 14.636], [8.647, 1.081, 13.433], [7.447, 4.266, 7.975], [7.717, 10.283, 6.659], [4.834, 8.659, 7.424], [3.55, 8.438, 5.131], [6.762, 0.164, 9.714], [1.484, 5.181, 6.82], [7.299, 7.582, 7.409], [10.089, 2.029, 11.515], [7.783, 9.519, 9.145], [10.424, 5.417, 14.64], [5.354, 0.035, 5.79], [3.798, 0.104, 12.341], [2.321, 7.546, 5.753], [4.808, 7.272, 20.737], [2.058, 1.053, 17.863], [3.609, 4.24, 25.818], [6.055, 7.735, 25.866], [5.776, 6.059, 17.976], [6.374, 5.983, 24.054], [7.491, 0.735, 24.334], [2.33, 4.291, 22.116], [3.654, 5.98, 23.858], [9.81, 0.519, 17.225], [2.636, 7.725, 22.203], [8.908, 9.482, 23.857], [7.492, 4.234, 24.34], [8.862, 7.735, 25.815], [3.608, 0.736, 25.809], [2.243, 7.732, 24.336], [6.05, 0.73, 25.859], [9.251, 2.295, 21.827], [7.833, 0.79, 22.296], [2.543, 0.863, 22.118], [4.135, 4.958, 18.143], [9.038, 2.907, 17.43], [8.856, 0.737, 25.81], [1.784, 9.926, 15.105], [1.12, 4.196, 20.006], [10.156, 5.982, 25.443], [10.183, 5.661, 19.698], [2.243, 4.234, 24.34], [4.908, 9.48, 25.437], [6.373, 2.485, 24.052], [1.128, 9.483, 24.056], [1.239, 5.81, 16.31], [8.565, 9.622, 19.544], [6.053, 4.23, 25.869], [2.872, 5.416, 19.757], [8.902, 2.488, 23.858], [4.905, 5.981, 25.445], [2.24, 0.735, 24.338], [3.653, 2.491, 23.859], [8.973, 5.937, 21.568], [7.494, 7.732, 24.339], [3.631, 2.65, 21.77], [1.124, 5.982, 24.048], [4.871, 9.232, 18.135], [6.402, 9.498, 20.939], [9.798, 7.798, 21.112], [1.565, 0.731, 20.067], [8.86, 4.24, 25.815], [3.656, 9.48, 23.853], [1.123, 2.483, 24.048], [7.655, 7.598, 22.254], [7.073, 0.869, 17.866], [10.262, 4.067, 21.593], [10.191, 0.6, 21.202], [8.747, 1.048, 18.883], [1.397, 7.532, 17.412], [10.155, 9.482, 25.445], [3.542, 6.015, 21.657], [0.805, 7.73, 25.865], [0.799, 0.735, 25.867], [4.905, 2.483, 25.444], [4.884, 4.422, 21.745], [0.803, 4.231, 25.866], [7.779, 4.143, 22.27], [3.612, 7.734, 25.808], [8.428, 9.405, 21.634], [10.154, 2.483, 25.442], [6.471, 3.721, 20.77], [8.082, 2.509, 20.171], [0.574, 2.33, 17.286], [6.379, 9.481, 24.046], [8.902, 5.985, 23.857], [4.417, 8.497, 15.273], [7.991, 4.911, 17.88], [1.032, 2.388, 15.352], [3.388, 6.042, 16.687], [0.205, 2.294, 19.43], [2.652, 2.65, 20.029], [6.373, 7.998, 19.092], [7.532, 5.569, 20.15], [1.272, 4.237, 17.807], [3.877, 3.147, 17.275], [2.389, 4.509, 14.983], [1.158, 9.494, 19.237], [1.158, 8.815, 12.663], [2.112, 5.567, 12.59], [2.871, 9.301, 17.002], [5.97, 9.537, 13.258], [3.455, 2.312, 15.246], [4.976, 4.136, 14.878], [6.72, 3.627, 13.028], [4.855, 1.363, 18.496], [8.071, 7.368, 17.815], [4.276, 0.654, 16.35], [1.875, 7.342, 14.807], [4.296, 9.384, 21.621], [9.792, 5.969, 16.928], [5.307, 1.978, 20.9], [10.18, 7.872, 18.82], [8.572, 6.842, 14.886], [7.154, 9.182, 15.516], [0.85, 3.881, 13.464], [3.952, 6.222, 14.333], [3.538, 0.034, 19.899], [7.521, 4.728, 15.455], [8.178, 0.664, 15.581], [5.856, 3.675, 18.831], [3.21, 6.273, 10.856]]}, "structure_after_r2SCAN": {"cell_angstrom": [10.5, 10.5, 31.0], "elements": "Si Si O O Si O O Si O Si Si Si O O O O Si Si O O O O Si O O O O O Si O Si O O O O O Si O Si O Si O O O O O O O O O Si O Si Si Si Si O Si O O O O O Si Si O O O O O O Si O O O O O O Hf O O O O O Hf O O Hf O Hf O O Hf O O O Hf Hf O Hf Hf O O Hf O O O O Hf Hf O Hf Hf Hf O O O O Hf O O O O O O O Hf O Hf Hf O O Hf O O O O Hf Hf Hf O Hf O O O Th O O O O Th O O O O O O O Th O Th O O Th O O O Th O O Th Th O Th Th O O Th O Th", "tags": "100111101110010111010010101001011010100111000111111010001110000100111010112212212112222221111121121222211212222121211112221111112122212121211122111111111111111111111111111111111111", "positions_angstrom": [[6.436, 3.534, 14.618], [10.06, 7.42, 6.229], [2.42, 7.739, 7.368], [3.572, 8.037, 9.65], [1.016, 8.569, 14.258], [0.766, 3.448, 9.452], [6.451, 4.089, 10.49], [6.4, 3.985, 6.776], [5.599, 9.871, 10.579], [3.375, 1.48, 11.701], [8.873, 0.825, 11.874], [7.18, 6.887, 5.923], [9.618, 8.591, 7.281], [4.717, 2.389, 11.503], [2.889, 2.609, 8.292], [0.937, 9.567, 10.022], [10.041, 3.258, 10.46], [7.665, 4.393, 9.536], [6.654, 5.325, 5.833], [10.102, 4.639, 11.377], [2.307, 5.9, 5.572], [6.117, 7.909, 5.192], [5.561, 3.777, 11.796], [0.992, 3.598, 6.766], [4.029, 4.444, 9.885], [8.722, 7.001, 5.363], [10.344, 7.34, 10.804], [6.251, 1.048, 8.34], [8.091, 9.01, 7.646], [4.731, 5.085, 12.264], [3.432, 8.661, 8.218], [2.433, 1.168, 10.405], [2.536, 2.247, 12.859], [0.709, 1.144, 8.213], [8.695, 3.16, 9.673], [4.889, 4.062, 7.345], [9.306, 6.144, 11.224], [2.571, 5.163, 8.046], [4.986, 8.916, 5.817], [9.94, 8.435, 14.661], [1.714, 0.255, 9.248], [6.21, 6.897, 14.275], [0.806, 8.001, 5.325], [0.138, 6.085, 6.99], [6.625, 2.439, 6.194], [6.467, 2.033, 15.23], [7.62, 0.992, 10.83], [8.611, 6.451, 12.602], [9.445, 9.822, 11.637], [8.356, 5.809, 9.945], [4.894, 9.367, 12.004], [2.778, 10.134, 8.21], [0.202, 8.876, 11.296], [1.266, 2.675, 8.101], [3.678, 4.028, 8.412], [6.469, 0.862, 6.715], [4.242, 7.883, 12.154], [5.857, 8.465, 14.586], [8.633, 1.065, 13.433], [7.447, 4.266, 7.975], [7.717, 10.283, 6.659], [4.834, 8.659, 7.424], [3.55, 8.438, 5.131], [6.756, 0.15, 9.717], [1.484, 5.181, 6.82], [7.299, 7.582, 7.409], [10.072, 1.982, 11.474], [7.785, 9.516, 9.139], [10.369, 5.282, 14.554], [5.354, 0.035, 5.79], [3.809, 0.047, 12.323], [2.321, 7.546, 5.753], [4.658, 6.999, 20.614], [1.943, 0.797, 17.78], [3.533, 3.949, 25.762], [5.978, 7.443, 25.81], [5.721, 5.792, 17.861], [6.298, 5.691, 23.997], [7.415, 0.443, 24.277], [2.245, 4.017, 22.081], [3.577, 5.688, 23.801], [9.727, 0.215, 17.19], [2.544, 7.439, 22.153], [8.832, 9.191, 23.8], [7.415, 3.942, 24.283], [8.786, 7.443, 25.758], [3.532, 0.444, 25.752], [2.166, 7.44, 24.279], [5.973, 0.439, 25.802], [9.143, 2.047, 21.774], [7.754, 0.505, 22.234], [2.452, 0.575, 22.064], [4.064, 4.717, 18.083], [8.904, 2.578, 17.23], [8.779, 0.445, 25.754], [1.73, 9.799, 15.031], [0.997, 3.922, 19.88], [10.08, 5.691, 25.386], [10.046, 5.397, 19.609], [2.166, 3.942, 24.284], [4.831, 9.189, 25.381], [6.297, 2.193, 23.995], [1.052, 9.192, 23.999], [1.135, 5.57, 16.277], [8.489, 9.362, 19.522], [5.977, 3.938, 25.813], [2.758, 5.134, 19.676], [8.825, 2.196, 23.801], [4.829, 5.69, 25.389], [2.163, 0.443, 24.282], [3.576, 2.199, 23.803], [8.867, 5.652, 21.499], [7.418, 7.441, 24.283], [3.524, 2.378, 21.71], [1.047, 5.69, 23.992], [4.703, 8.959, 18.1], [6.268, 9.197, 20.866], [9.677, 7.52, 21.071], [1.472, 0.494, 19.968], [8.784, 3.949, 25.759], [3.579, 9.189, 23.797], [1.046, 2.192, 23.992], [7.536, 7.294, 22.205], [7.005, 0.58, 17.821], [10.17, 3.792, 21.498], [10.11, 0.408, 21.085], [8.685, 0.771, 18.853], [1.265, 7.291, 17.357], [10.078, 9.19, 25.388], [3.435, 5.72, 21.581], [0.728, 7.439, 25.809], [0.722, 0.443, 25.811], [4.828, 2.192, 25.388], [4.781, 4.164, 21.675], [0.726, 3.939, 25.809], [7.692, 3.838, 22.214], [3.535, 7.442, 25.751], [8.275, 9.108, 21.585], [10.077, 2.192, 25.386], [6.37, 3.459, 20.711], [7.993, 2.26, 20.086], [0.464, 2.043, 17.169], [6.302, 9.19, 23.989], [8.825, 5.693, 23.801], [4.375, 8.319, 15.209], [7.947, 4.635, 17.832], [0.968, 2.206, 15.259], [3.29, 5.855, 16.683], [0.085, 2.055, 19.287], [2.528, 2.405, 19.981], [6.25, 7.717, 18.99], [7.411, 5.286, 20.106], [1.134, 3.968, 17.707], [3.788, 2.923, 17.23], [2.319, 4.331, 14.948], [1.137, 9.212, 19.221], [1.144, 8.708, 12.604], [2.094, 5.447, 12.552], [2.781, 9.031, 16.907], [5.96, 9.437, 13.256], [3.393, 2.085, 15.204], [4.884, 3.977, 14.834], [6.659, 3.49, 12.997], [4.801, 1.118, 18.434], [8.021, 7.112, 17.83], [4.206, 0.434, 16.335], [1.827, 7.224, 14.782], [4.132, 9.105, 21.524], [9.677, 5.708, 16.839], [5.214, 1.729, 20.853], [10.102, 7.643, 18.8], [8.516, 6.68, 14.845], [7.108, 8.964, 15.502], [0.814, 3.744, 13.403], [3.884, 6.051, 14.334], [3.467, -0.132, 19.841], [7.445, 4.536, 15.415], [8.066, 0.519, 15.579], [5.776, 3.413, 18.772], [3.177, 6.262, 10.862]]}, "run_times": ["melt and quench of 2 cells with the learned potential PET-MAD, 64 runs (180 atoms): 2,198 to 5,347 s each on 4 vCPUs (AMD EPYC, Intel Xeon).", "r²SCAN relaxation, 127 runs (180 atoms): 214 to 1,680 s each on 16 vCPUs (AMD EPYC, Intel Xeon).", "HSE06 single point, 4 runs (180 atoms): 546 to 1,137 s each on 16 vCPUs (AMD EPYC, Intel Xeon)."]}